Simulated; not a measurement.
{"subject": "A step of wet etching: the Si–Si bond of SiH₂(SiH₃)–SiH₃, attacked in water by NH₃, with 3 further water molecules", "context": "The cluster is a free molecule that stands for one site of silicon, with no lattice to hold it. The etchant is met in ammonia and the SC-1 clean. Clusters and etchants are crossed systematically, so this needn't be a workable etch, and one step's rate isn't a film's etch rate.", "cluster_smiles": "[SiH3][SiH2:1][SiH3:2]", "etchant_smiles": "[NH3:3]", "numbered_atoms": "1 is the centre, 2 leaves it, and 3 or an atom like it attacks. Protons on N, O, S and halogens are free to move, so the names are of the starting forms.", "total_charge": 0, "method": {"search": "A learned potential (OrbMol-v2), with a correction for the solvent that we fitted to DFT, searched at random for the complexes, intermediates and saddles, with protons passing directly or by way of the other molecules. It kept only paths on which the named etchant breaks the named bond, though a water may bind the centre too, and which leave the cluster's other bonds whole. So an attack by another of the molecules, on another bond or on a capping group may be faster. Most of that search ran on a quicker network that we taught to copy the potential, which then refined the lowest. All structures are closed shells, so no path by way of radicals, or of the solid's own electrons and holes, was searched.", "structures_and_vibrations": "B3LYP-D4 in PySCF, in a C-PCM continuum of water with SMD's radii (but at least 2 Å for metals), then converged the lowest candidates, followed each saddle downhill to both its ends by relaxations in short steps, and gave the vibrations, by differences of its forces. Its basis is def2-SVP on H to F, and def2-TZVP on heavier atoms without the main groups' f functions, with diffuse functions on N, chalcogens and halogens. Every structure, vibration and energy here is from DFT or beyond. ", "energies": "Final energies are single points by PySCF, in the def2-TZVPD basis with density fitting, in SMD's continuum of water at 25 °C, with SMD18's radii for Br and I and at least 2 Å for each metal. Elements past Kr have def2's scalar-relativistic core potentials, and there is no other relativity, no spin–orbit coupling and no counterpoise correction. The second continuum is C-PCM, with 1.2 times the van der Waals radii (1.32 Å for H, and at least 2.4 Å for metals) and no surface tensions. The values in a vacuum are on the same structures. There most ions with two or more negative charges don't bind their last electrons, which only the basis holds in. CCSD(T) is a composite estimate of its basis limit in a vacuum, with ωB97M-V's solvation energy added: Hartree–Fock in quadruple zeta, MP2's correlation extrapolated from triple and quadruple zeta (both by PySCF), and Psi4's DLPNO-CCSD(T) less its local MP2 in triple zeta, with its normal cut-offs, but for a tight one on pairs and looser ones on triples. The bases are jun-cc-pV(n+d)Z for H, B to F and Al to Cl, cc-pwCVnZ for the d block, and aug-cc-pwCVnZ less its highest diffuse shell for the heavier p block, with core potentials from Cu on. The d block's outer cores and the heavier p block's d shells are correlated, and other cores are frozen. On 14 small reactions of ours, the local approximation was 0.014 eV (0.6% of their mean size) from canonical CCSD(T) on average, and at most 0.04 eV (3%), and bound every complex a little too weakly.", "charges_and_bond_orders": "Charges, Wiberg's bond orders (both in intrinsic atomic orbitals) and frontier levels are ωB97M-V's in SMD. Atoms are numbered by their lines in that point's own structure, and angles are in degrees.", "free_energies": "A free energy adds to each method's energy the zero-point and thermal terms of a rigid rotor and harmonic oscillator, with Grimme's free-rotor entropy for soft modes, at 1 mol/L. Each state is the lowest arrangement that was found for it, with no symmetry number or entropy of conformers, so values are for one bond. Changes of conformer and of hydrogen bonds, the moves of protons away from an intermediate's centre or within the reactants' and products' complexes, and a metal's uptake of water are all taken to be fast.", "barriers_and_rates": "The barrier is the largest rise in free energy along the path, from the separate reactants, their complex, or any intermediate that is reached before that rise's top. B3LYP-D4, with estimated thermal terms, judges which minima off the path are so reached. But where such a minimum seemed deep enough to raise the barrier, and its way in lay within about 30 kJ/mol of that top, ωB97M-V at 25 °C settles it for all methods. Every method's barrier is along the path that is lowest by ωB97M-V, which needn't be its own lowest. Rates are Eyring's, with no tunnelling or recrossing. The continuum is that of pure water at 25 °C at every temperature, which is a rough stand-in for a hot or concentrated bath, and its own entropy is counted in the energy. Bringing molecules together costs a gas's entropy here, so a barrier from the separate reactants probably grows too fast with temperature, by roughly 15 kJ/mol in 100 K, and these rates give no reliable activation energy."}, "known_errors": "These calculations missed their check against measurements, in every method. On 31 measured rates of molecules in water, ωB97M-V's barriers are 13 kJ/mol (17%) off on average, which is over a hundredfold in rate. It orders 49 of 53 clearly different pairs of molecules' rates rightly, but its differences are about as far off as the measured ones are large. Against 19 etch rates of Si, Ge and their compounds, each taken as one site's barrier, it's 27 kJ/mol (30%) off, and orders only 16 of 21 clear pairs rightly, so it doesn't predict selectivities. Its 22 activation energies are 30 kJ/mol (51%) too low on average. No molecule tested an oxidation, fluoride's attack on Si, or any bond of Si or Ge but Si–O, and nothing tested HfO₂, ZrO₂, a low-k film or any III–V compound but AlN. For Si–Si and Si–H bonds, ωB97M-V's barriers are 4 kJ/mol (5%) off on average against five etch rates of silicon, in baths with no oxidant. In our own tests, three new searches in place of the one, with an earlier and less thorough way of following them up, moved 102 barriers by 4 kJ/mol (6%) on average, 13 of them by over 10, and by at most 26. Converging and vibrating the structures again in a triple-zeta basis on every atom moved 21 smaller cases' barriers by 1.2 kJ/mol (1.4%) on average, and by at most 4. The forces leave out the grid's response. Adding it, on a finer grid, moved 34 structures' free energies by 0.3 kJ/mol on average (0.4% of a typical barrier), and by at most 3.", "separate_reactants": {"about": "The zero of every level is the cluster alone at 1 mol/L, and the etchant together with its waters at 1 mol/L, each in the continuum.", "cluster": {"centre": "Si2", "centre's_charge": 0.2, "centre's_neighbours": [{"atoms": "Si2–Si3", "group": "SiH₃, which leaves", "length_ang": 2.348, "bond_order": 1.01, "charge": 0.4}, {"atoms": "Si2–Si1", "group": "SiH₃", "length_ang": 2.347, "bond_order": 1.01, "charge": 0.4, "angle_from_the_leaving_atom": 111}, {"atoms": "Si2–H7", "group": "H", "length_ang": 1.489, "bond_order": 0.96, "charge": -0.11, "angle_from_the_leaving_atom": 110}, {"atoms": "Si2–H8", "group": "H", "length_ang": 1.489, "bond_order": 0.96, "charge": -0.11, "angle_from_the_leaving_atom": 110}], "highest_filled_eV": -9.796, "lowest_empty_eV": 1.121}, "etchant_with_its_waters": {"molecules": "NH₃ + 3 H₂O", "highest_filled_eV": -10.594, "imaginary_modes_counted_as_real_per_cm": ["14i"]}}, "mechanism": "direct: no adduct of the new group was found to lie on the path", "lowest_path_found": [{"point": "the reactants' complex", "molecules": "Si₃H₈ + NH₃ + 3 H₂O", "free_energy_at_25_C_kJ_per_mol": {"ωB97M-V": 32.2, "PBE0-D3(BJ)": 31.4, "r²SCAN-D4": 32.8, "LC-ωPBE-D3(BJ)": 30.8, "CCSD(T)": 34.4, "ωB97M-V in C-PCM": 38.2}, "energy_without_thermal_terms_by_ωB97M-V_kJ_per_mol": -20.5, "centre": "Si2", "centre's_charge": 0.19, "centre's_neighbours": [{"atoms": "Si2–Si3", "group": "SiH₃, which leaves", "length_ang": 2.348, "bond_order": 1.01, "charge": 0.4}, {"atoms": "Si2–Si1", "group": "SiH₃", "length_ang": 2.348, "bond_order": 1.01, "charge": 0.4, "angle_from_the_leaving_atom": 110}, {"atoms": "Si2–H11", "group": "H", "length_ang": 1.486, "bond_order": 0.96, "charge": -0.12, "angle_from_the_leaving_atom": 110}, {"atoms": "Si2–H12", "group": "H", "length_ang": 1.49, "bond_order": 0.96, "charge": -0.11, "angle_from_the_leaving_atom": 109}]}, {"point": "saddle 1", "what": "Between the two ends of its descents, Si2–N4 forms and Si2–Si3 breaks.", "unstable_mode_per_cm": "137i", "that_mode_mostly_changes": ["Si2–Si3"], "free_energy_at_25_C_kJ_per_mol": {"ωB97M-V": 142.1, "PBE0-D3(BJ)": 141.9, "r²SCAN-D4": 147.5, "LC-ωPBE-D3(BJ)": 155.8, "CCSD(T)": 154.0, "ωB97M-V in C-PCM": 146.5}, "energy_without_thermal_terms_by_ωB97M-V_kJ_per_mol": 80.6, "centre": "Si2", "centre's_charge": 0.66, "centre's_neighbours": [{"atoms": "Si2–Si3", "group": "SiH₃, which leaves", "length_ang": 3.08, "bond_order": 0.23, "charge": -0.21}, {"atoms": "Si2–Si1", "group": "SiH₃", "length_ang": 2.327, "bond_order": 1.0, "charge": 0.39, "angle_from_the_leaving_atom": 78}, {"atoms": "Si2–N4", "group": "NH₃", "length_ang": 1.858, "bond_order": 0.64, "charge": -0.77, "hydrogen_bonds_accepted": 0, "angle_from_the_leaving_atom": 83}, {"atoms": "Si2–H11", "group": "H", "length_ang": 1.479, "bond_order": 0.94, "charge": -0.12, "angle_from_the_leaving_atom": 70}, {"atoms": "Si2–H12", "group": "H", "length_ang": 1.506, "bond_order": 0.84, "charge": -0.19, "angle_from_the_leaving_atom": 173}]}, {"point": "intermediate 1", "what": "an intermediate with the bond broken and a new group on the centre", "molecules": "Si₂H₈N⁺ + SiH₃⁻ + 3 H₂O", "free_energy_at_25_C_kJ_per_mol": {"ωB97M-V": 136.8, "PBE0-D3(BJ)": 139.7, "r²SCAN-D4": 142.9, "LC-ωPBE-D3(BJ)": 151.5, "CCSD(T)": 150.5, "ωB97M-V in C-PCM": 141.0}, "energy_without_thermal_terms_by_ωB97M-V_kJ_per_mol": 77.7, "centre": "Si2", "centre's_charge": 0.72, "centre's_neighbours": [{"atoms": "Si2–Si3", "group": "SiH₃, which leaves", "length_ang": 3.987, "bond_order": 0, "charge": -0.29}, {"atoms": "Si2–Si1", "group": "SiH₃", "length_ang": 2.348, "bond_order": 1.0, "charge": 0.39, "angle_from_the_leaving_atom": 75}, {"atoms": "Si2–N4", "group": "NH₃", "length_ang": 1.837, "bond_order": 0.67, "charge": -0.79, "hydrogen_bonds_accepted": 0, "angle_from_the_leaving_atom": 93}, {"atoms": "Si2–H11", "group": "H", "length_ang": 1.476, "bond_order": 0.95, "charge": -0.12, "angle_from_the_leaving_atom": 50}, {"atoms": "Si2–H12", "group": "H", "length_ang": 1.481, "bond_order": 0.95, "charge": -0.12, "angle_from_the_leaving_atom": 158}]}, {"point": "saddle 2", "what": "Between the two ends of its descents, H18 moves from N4 to O6 and H22 moves from O6 to Si3.", "unstable_mode_per_cm": "1239i", "that_mode_mostly_changes": ["O6–H22", "Si3–H22"], "free_energy_at_25_C_kJ_per_mol": {"ωB97M-V": 149.9, "PBE0-D3(BJ)": 145.7, "r²SCAN-D4": 140.6, "LC-ωPBE-D3(BJ)": 157.4, "CCSD(T)": 164.0, "ωB97M-V in C-PCM": 151.6}, "energy_without_thermal_terms_by_ωB97M-V_kJ_per_mol": 102.9, "centre": "Si2", "centre's_charge": 0.73, "centre's_neighbours": [{"atoms": "Si2–Si3", "group": "SiH₃, which leaves", "length_ang": 4.045, "bond_order": 0, "charge": 0.01}, {"atoms": "Si2–Si1", "group": "SiH₃", "length_ang": 2.349, "bond_order": 1.0, "charge": 0.39, "angle_from_the_leaving_atom": 74}, {"atoms": "Si2–N4", "group": "NH₃", "length_ang": 1.827, "bond_order": 0.69, "charge": -0.8, "hydrogen_bonds_accepted": 0, "angle_from_the_leaving_atom": 91}, {"atoms": "Si2–H11", "group": "H", "length_ang": 1.478, "bond_order": 0.95, "charge": -0.12, "angle_from_the_leaving_atom": 51}, {"atoms": "Si2–H12", "group": "H", "length_ang": 1.481, "bond_order": 0.95, "charge": -0.12, "angle_from_the_leaving_atom": 159}], "other_changing_bonds": [{"atoms": "Si3–H22", "length_ang": 1.828, "bond_order": 0.58}, {"atoms": "N4–H18", "length_ang": 1.078, "bond_order": 0.7}, {"atoms": "O6–H22", "length_ang": 1.267, "bond_order": 0.37}]}, {"point": "the products' complex", "molecules": "Si₂H₉NO + SiH₄ + 2 H₂O", "free_energy_at_25_C_kJ_per_mol": {"ωB97M-V": -26.3, "PBE0-D3(BJ)": -3.4, "r²SCAN-D4": -11.1, "LC-ωPBE-D3(BJ)": -17.3, "CCSD(T)": -16.3, "ωB97M-V in C-PCM": -19.6}, "energy_without_thermal_terms_by_ωB97M-V_kJ_per_mol": -78.3, "centre": "Si2", "centre's_charge": 0.81, "centre's_neighbours": [{"atoms": "Si2–Si3", "group": "SiH₄, which leaves", "length_ang": 4.061, "bond_order": 0, "charge": 0.57}, {"atoms": "Si2–Si1", "group": "SiH₃", "length_ang": 2.35, "bond_order": 0.97, "charge": 0.33}, {"atoms": "Si2–N4", "group": "NH₃", "length_ang": 2.222, "bond_order": 0.32, "charge": -0.78, "hydrogen_bonds_accepted": 0}, {"atoms": "Si2–O5", "group": "OH", "length_ang": 1.773, "bond_order": 0.55, "charge": -0.87, "hydrogen_bonds_accepted": 2}, {"atoms": "Si2–H11", "group": "H", "length_ang": 1.484, "bond_order": 0.9, "charge": -0.18}, {"atoms": "Si2–H12", "group": "H", "length_ang": 1.484, "bond_order": 0.91, "charge": -0.17}]}], "barrier": {"at_25_C_kJ_per_mol": {"ωB97M-V": 149.9, "PBE0-D3(BJ)": 145.7, "r²SCAN-D4": 147.5, "LC-ωPBE-D3(BJ)": 157.4, "CCSD(T)": 164.0, "ωB97M-V in C-PCM": 151.6}, "range_over_the_methods_kJ_per_mol": 18.3, "that_range_as_percent_of_ωB97M-V's_barrier": 12, "by_ωB97M-V_it_runs": "from the separate reactants to saddle 2", "its_parts_by_ωB97M-V_kJ_per_mol": {"energy_in_a_vacuum": 113.0, "the_continuum": -10.2, "zero_point_energy": -7.0, "thermal_enthalpy": -2.9, "minus_T_times_entropy": 56.9}, "the_same_rise_by_the_structures'_B3LYP-D4_kJ_per_mol": 145.6}, "rates": [{"celsius": 25, "barrier_by_ωB97M-V_kJ_per_mol": 149.9, "log10_of_the_rate_per_second_with_1_mol_per_L_of_etchant": {"ωB97M-V": -13.5, "PBE0-D3(BJ)": -12.7, "r²SCAN-D4": -13.0, "LC-ωPBE-D3(BJ)": -14.8, "CCSD(T)": -15.9, "ωB97M-V in C-PCM": -13.8}, "log10_of_the_dilute_rate_constant_from_the_separate_reactants_by_ωB97M-V_L_per_mol_s": -13.5}, {"celsius": 80, "barrier_by_ωB97M-V_kJ_per_mol": 160.5, "log10_of_the_rate_per_second_with_1_mol_per_L_of_etchant": {"ωB97M-V": -10.9, "PBE0-D3(BJ)": -10.3, "r²SCAN-D4": -10.4, "LC-ωPBE-D3(BJ)": -12.0, "CCSD(T)": -13.0, "ωB97M-V in C-PCM": -11.1}}], "net_reaction": {"about": "That bond's reaction with the neutral reagent, between separate molecules in the continuum with no explicit water, each at 1 mol/L but for water, which is pure. Against eight measured equilibria, ωB97M-V's net reactions are 28 kJ/mol (109%) too favourable for the four in which HF replaces a borate's OH, and 6 (47%) off on average for the rest.", "smiles": "N + [SiH3][SiH2][SiH3] >> N[SiH2][SiH3] + [SiH4]", "free_energy_at_25_C_kJ_per_mol": {"ωB97M-V": -33.5, "PBE0-D3(BJ)": -15.9, "r²SCAN-D4": -24.5, "LC-ωPBE-D3(BJ)": -22.4, "CCSD(T)": -27.5, "ωB97M-V in C-PCM": -32.5}, "energy_without_thermal_terms_by_ωB97M-V_kJ_per_mol": -26.5}, "other_saddles_or_held_points": {"about": "These are the structures' own B3LYP-D4 energies, with no thermal terms, above the reactants' complex. None is on the paths above.", "list": [{"between": ["the products' complex", "an intermediate with the bond broken and a new group on the centre"], "is_a_saddle": true, "energy_kJ_per_mol": 136.3, "changing_bonds_ang": ["Si–H 2.06", "O–H 1.24", "O–H 1.19", "O–H 1.09"]}, {"between": ["the reactants' complex", "the products' complex"], "is_a_saddle": true, "energy_kJ_per_mol": 136.9, "changing_bonds_ang": ["Si–Si 3.46", "Si–H 1.77", "O–H 1.35"]}, {"between": ["the reactants' complex", "an intermediate with the bond broken and a new group on the centre"], "is_a_saddle": true, "energy_kJ_per_mol": 146.5, "changing_bonds_ang": ["N–H 1.62", "O–H 1.04", "O–H 1.23", "O–H 1.19"]}]}, "starts_in_the_search": 8376, "series": ["Si–SiH₃, with H or SiH₃ on the centre, in which what changes is the number of SiH₃ groups on the centre", "Si(SiH₃)–SiH₃, with H or OH on the centre, in which what changes is the number of OH groups on the centre", "Si(SiH₃)–SiH₃, with H or F on the centre, in which what changes is the number of F groups on the centre", "MH₂ with two M′H₃ groups, one of which leaves, in which what changes is the elements M and M′", "SiH₂(SiH₃)–SiH₃ with each etchant"], "structures_ang": {"the separate cluster": ["Si 0.111 -1.782 0.814", "Si -0.860 0.305 0.353", "Si 0.521 1.559 -1.073", "H 0.327 -2.533 -0.451", "H 1.427 -1.596 1.481", "H -0.759 -2.597 1.703", "H -2.189 0.105 -0.289", "H -1.071 1.049 1.626", "H -0.070 2.893 -1.359", "H 0.709 0.839 -2.360", "H 1.854 1.757 -0.445"], "the reactants' complex": ["Si 0.713 -1.863 -1.319", "Si -1.279 -0.672 -0.964", "Si -2.597 -1.759 0.647", "N 1.425 2.144 -1.711", "O 0.725 0.024 2.317", "O 2.510 0.940 0.487", "O -1.597 1.502 2.417", "H 1.424 -2.082 -0.033", "H 0.389 -3.192 -1.904", "H 1.620 -1.148 -2.253", "H -0.986 0.717 -0.522", "H -2.034 -0.594 -2.246", "H -3.015 -3.092 0.135", "H -3.820 -0.977 0.967", "H -1.821 -1.964 1.897", "H 1.961 2.947 -2.049", "H 1.359 1.486 -2.491", "H -1.838 1.711 1.502", "H 1.364 0.347 1.629", "H 0.583 -0.912 2.112", "H 3.097 1.594 0.895", "H 2.114 1.405 -0.320", "H 0.476 2.478 -1.529", "H -0.773 0.963 2.337"], "saddle 1": ["Si 0.448 -3.031 0.453", "Si -0.970 -1.389 1.295", "Si -0.902 -0.671 -1.700", "N -0.174 0.277 1.494", "O 2.093 0.672 -0.274", "O 0.951 3.168 -0.759", "O -1.528 2.435 0.207", "H -0.172 -3.700 -0.716", "H 1.740 -2.413 0.063", "H 0.752 -4.086 1.470", "H -2.350 -1.272 0.774", "H -1.168 -1.643 2.766", "H -1.781 -1.769 -2.276", "H -1.905 0.476 -1.813", "H -0.089 -0.351 -2.951", "H 1.453 2.337 -0.594", "H -1.902 1.927 -0.534", "H 0.733 0.356 0.993", "H 3.036 0.468 -0.168", "H -0.760 1.056 1.106", "H 1.756 0.026 -0.921", "H 1.414 3.849 -0.247", "H -0.001 0.494 2.484", "H -0.674 2.784 -0.150"], "intermediate 1": ["Si -2.080 -0.691 0.379", "Si -0.589 -1.389 -1.294", "Si -0.901 2.556 -1.783", "N 1.126 -1.272 -0.645", "O 0.998 0.495 2.623", "O 1.557 1.408 0.083", "O 1.079 -2.168 2.007", "H -1.629 0.558 1.030", "H -2.170 -1.775 1.391", "H -3.412 -0.502 -0.247", "H -0.589 -0.590 -2.535", "H -0.748 -2.828 -1.609", "H -0.789 2.540 -3.306", "H -2.211 1.776 -1.688", "H -1.508 3.953 -1.657", "H 1.408 -0.275 -0.467", "H 1.217 -1.751 0.287", "H 1.823 -1.682 -1.279", "H 0.098 0.776 2.846", "H 1.177 0.897 1.738", "H 2.370 1.902 -0.106", "H 0.829 1.848 -0.480", "H 1.059 -1.232 2.331", "H 1.886 -2.553 2.381"], "saddle 2": ["Si -2.110 -0.758 0.250", "Si -0.530 -1.416 -1.358", "Si -0.767 2.612 -1.646", "N 1.133 -1.286 -0.611", "O 0.974 0.518 2.583", "O 1.445 1.289 0.065", "O 0.959 -2.163 2.076", "H -1.682 0.476 0.946", "H -2.263 -1.857 1.237", "H -3.406 -0.536 -0.438", "H -0.480 -0.564 -2.564", "H -0.679 -2.839 -1.741", "H -2.076 1.856 -1.707", "H -1.245 3.992 -1.250", "H -0.478 2.811 -3.118", "H 1.182 -1.773 0.316", "H 1.877 -1.667 -1.207", "H 1.370 -0.256 -0.399", "H 0.091 0.843 2.814", "H 1.149 0.872 1.663", "H 2.273 1.756 -0.132", "H 0.558 1.863 -0.634", "H 0.967 -1.211 2.360", "H 1.738 -2.560 2.492"], "the products' complex": ["Si -1.227 -1.179 -0.507", "Si 0.167 0.622 -1.088", "Si 2.319 -1.248 1.804", "N 1.279 -0.857 -2.319", "O -0.710 1.825 -0.125", "O -0.949 1.531 2.610", "O -3.450 1.879 -0.369", "H -0.444 -2.431 -0.328", "H -2.203 -1.431 -1.605", "H -2.002 -0.938 0.738", "H 1.495 0.768 -0.443", "H 0.002 1.277 -2.410", "H 2.757 -2.203 2.853", "H 3.111 0.001 1.913", "H 2.525 -1.858 0.468", "H 0.718 -1.312 -3.045", "H 1.716 -1.600 -1.767", "H 2.036 -0.366 -2.802", "H -0.850 1.613 1.631", "H -0.402 2.738 -0.238", "H 0.880 -0.942 1.993", "H -0.517 0.691 2.825", "H -3.782 1.544 0.477", "H -2.468 1.874 -0.268"]}, "run_times": ["search by a learned potential (OrbMol-v2) plus a model of solvation (24 atoms): 819 s on 32 vCPUs (AMD EPYC).", "convergence of saddles, with the descents to their ends, by B3LYP-D4 in C-PCM water, in PySCF, 6 runs (24 atoms): 328 to 645 s each on 8 vCPUs (AMD EPYC, Intel Xeon).", "relaxation of the lowest candidates by B3LYP-D4 in C-PCM water, in PySCF, 3 runs (24 atoms): 249 to 509 s each on 8 vCPUs (AMD EPYC, Intel Xeon).", "vibrations by B3LYP-D4 in C-PCM water, in PySCF, 5 runs (24 atoms): 365 to 633 s each on 16 vCPUs (AMD EPYC, Intel Xeon).", "def2-TZVPD single points in PySCF, in four functionals in SMD water, and in ωB97M-V also in C-PCM and a vacuum, 15 runs (4 to 24 atoms): 14 to 539 s each on 4 vCPUs (AMD EPYC, Intel Xeon).", "search by a learned potential (OrbMol-v2) plus a model of solvation, 2 runs (11 to 13 atoms): 46 to 248 s each on 16 vCPUs (AMD EPYC).", "relaxation of the lowest candidates by B3LYP-D4 in C-PCM water, in PySCF, 5 runs (4 to 13 atoms): 15 to 99 s each on 4 vCPUs (AMD EPYC, Intel Xeon).", "vibrations by B3LYP-D4 in C-PCM water, in PySCF, 5 runs (4 to 13 atoms): 12 to 175 s each on 4 vCPUs (AMD EPYC).", "search by a learned potential (OrbMol-v2) plus a model of solvation, 3 runs (4 to 10 atoms): 14 to 33 s each on 4 vCPUs (AMD EPYC, Intel Xeon)."]}